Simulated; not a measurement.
{"fragment": "BCl", "formula": "BCl", "face": "Rh(111)", "about": "Part of a network of reactions for the thermal atomic layer deposition of Rh on itself. The slab was cut from the crystal at rev-vdW-DF2's lattice (a = 3.811 Å), and is 6.6 Å thick, with its lowest 50% of atoms held. In rev-vdW-DF2's tests of this slab with Cl, CO and an adatom, a finer k-mesh than the energies' moved an energy of adsorption by up to 0.01 eV (0.6%), a wider cell (where the site was the same) by 0.04 eV (2.1%), and more held layers by 0.06 eV (3.0%), where the percentages are of those energies' mean size. The clean slab has no moment in rev-vdW-DF2, but r²SCAN+rVV10 has a magnetic state that is 3 meV an atom lower, which isn't used.", "method": "Plane-wave PAW DFT. rev-vdW-DF2 made the structures and vibrations, from starts that learned potentials proposed, and r²SCAN+rVV10, optB88-vdW and RPBE are single points on those structures. optB88-vdW is close kin to rev-vdW-DF2, so their agreement shows little, and RPBE has no dispersion, so it binds large fragments too weakly. A star marks what is adsorbed. Each fragment is alone in its cell on a clean face, where a film that grows is crowded and rough. Energies are electronic, with no zero-point energy unless they say so. The slab is Rh64, with its lowest 32 atoms held, in a cell of 1.01 nm² by 22.5 Å, with a dipole correction. Its k-mesh is 2×2 shifted for structures and 3×3 shifted for energies, which are extrapolated from a Gaussian smearing of 0.2 eV. Each energy had a search for lower electronic states. rev-vdW-DF2's also tested for a magnet, and the other methods have spin only where it found one. Free molecules and solids were relaxed in rev-vdW-DF2 too, in cells and meshes of their own, and each method has one cutoff for them and the slab. Atoms count as bonded within 1.22 times the sum of their covalent radii plus 0.1 Å, and hollows of different stacking aren't told apart. Wavenumbers are with the slab held still, so by the reduced mass the stretch of a bond to one of its atoms is too low, by up to about half where that atom is much the lighter.", "search": "The learned potential PET-MAD relaxed 40 starts, which were made by docking it at random sites. It then tried 16 changes to the lowest. Another learned potential relaxed 48 more starts. DFT relaxed 2 of the proposed structures.", "known_errors": ["Against 9 binding energies of H, O and small molecules on Ru, Rh and Ir, derived from measurements, the mean absolute error was 0.33 eV (29% of the mean size) in rev-vdW-DF2, 0.49 (43%) in r²SCAN+rVV10, 0.33 (29%) in optB88-vdW and 0.29 (25%) in RPBE. In rev-vdW-DF2, all of them were too strong. RPBE's error is mostly that of NH₃ and two alkanes, which it binds too weakly or not at all. In rev-vdW-DF2, 7 differences between them of over 0.2 eV (0.61 on average) were 25% off, and 100% had the right sign. So rev-vdW-DF2 missed our pass mark (0.2 eV and 25%, with differences under 50% off and 85% right in sign). Trends between faces are barely tested. No measured case had a halogen, a precursor or a large ligand, or was on Mo or a compound.", "A random 75 early fragments were searched again, about three times as hard and from another seed. In rev-vdW-DF2 that found a state over 0.1 eV lower (3% of a mean formation energy) in 6 of them, by at most 0.8 eV. The larger ones among them had had about 50 to 65 starts on PET-MAD, where later ones have 112."], "formation_energy_eV": {"reaction": "BH3(g) + HCl(g) → BCl* + 2 H2(g)", "rev-vdW-DF2": -2.86, "r²SCAN+rVV10": -3.01, "optB88-vdW": -2.76, "RPBE": -2.32, "range": "0.69 eV, 25% of their mean size (0.25 eV without RPBE)", "signs": "agree"}, "in_rev-vdW-DF2": {"bonded": "B to 3 Rh", "bonds_to_the_slab_Å": {"B1–Rh(s)": [2.08, 2.08, 2.08]}, "own_bonds_Å": {"B1–Cl2": 1.74}, "bader_charge_e": 0.16, "bader_charges_e": {"B1": 0.82, "Cl2": -0.66}, "work_function_eV": {"clean": 5.43, "with_it": 5.53}, "d_band_centre_of_the_bonded_atoms_when_clean_eV": -1.77, "largest_move_of_a_slab_atom_Å": 0.08, "wavenumbers_cm-1": "69 69 245 333 340 886", "poses_and_their_eV_above_it_on_the_structures_mesh": [["B to 3 Rh", 0.0], ["B to 3 Rh", 0.1]], "structure_Å": "B1 0.00 0.00 1.38; Cl2 -0.01 0.00 3.13; Rh(s) -1.40 -0.79 0.06; Rh(s) 1.39 -0.80 0.06; Rh(s) -0.01 1.61 0.06"}, "run_times": ["a search for a fragment's poses with the learned potential PET-MAD (66 atoms): 134 s on 16 vCPUs (Intel Xeon).", "relaxations with a learned potential, and not DFT (66 atoms): 4 s on one shared H100.", "rev-vdW-DF2 relaxation of a slab, 3 runs (64 to 66 atoms): 27 to 211 s each on 16 vCPUs (AMD EPYC, Intel Xeon).", "rev-vdW-DF2 single point on a slab, with a search for lower electronic states, 3 runs (64 to 66 atoms): 21 to 254 s each on 16 vCPUs (AMD EPYC).", "r²SCAN+rVV10 single point on a slab, with a search for lower electronic states, 2 runs (64 to 66 atoms): 103 to 133 s each on 16 vCPUs (AMD EPYC).", "optB88-vdW single point on a slab, with a search for lower electronic states, 2 runs (64 to 66 atoms): 43 to 153 s each on 16 vCPUs (AMD EPYC, Intel Xeon).", "RPBE single point on a slab, with a search for lower electronic states, 2 runs (64 to 66 atoms): 26 to 40 s each on 16 vCPUs (AMD EPYC).", "rev-vdW-DF2 force constants of an adsorbate by finite differences in the DFT code (66 atoms): 150 s on 16 vCPUs (AMD EPYC)."]}